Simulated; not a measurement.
{"formula": "SrPu(BO3)2", "space_group": "R-3", "property": "relaxed structure and formation energy", "method": {"name": "r²SCAN", "program": "dft", "known_error": "On compounds of Pa to Cm in our tests, with or without rVV10, it missed over 50 measured formation enthalpies by 0.07 to 0.08 eV per atom and 147 volumes by 2.2% on average."}, "notes": ["A learned potential took the relaxation's first steps, and DFT finished it. No distortion of lower symmetry was looked for, except any that an order of spins or orbitals brings, so the crystal may be unstable against one.", "The values with spin–orbit coupling rest on a further run, with no atom moved and the spins started along c. All the others leave it out. With Pa to Cm we haven't tested the coupling's effect on the formation energy against measurement, and it can differ much between functionals and between programs.", "The hull is built from a list of measured and predicted phases of these elements, in the same method. Most of those were relaxed by a learned potential and then loosely by DFT, which in a few left the potential's cell as it was.", "In our tests the cohesive energies of Th to Cm missed by up to 1 eV per atom.", "The density takes Pu's mass number as 244.", "Our list of phases has no other structure of this formula, so none was compared.", "A partly filled 5f shell has several states in r²SCAN, and a calculation can end in one that is up to 0.1 eV per atom above the lowest, with another gap and another ranking of the magnetic orders.", "The moments on plutonium are the spins alone, without the orbital moment, which opposes the spin and is usually as large or larger. The real moments on plutonium, and their order, may be quite different, or they may vanish.", "Plutonium has no stable isotope, so this crystal is radioactive.", "r²SCAN can choose the wrong magnetic order, or give one to a crystal that really has none."], "caution": "Some of these results are doubtful; see the notes after them.", "structure": {"cell": {"a": 5.089, "c": 17.718}, "sites": [["Sr", "3a", 0, 0, 0], ["Pu", "3b", 0, 0, 0.5], ["B", "6c", 0, 0, 0.2439], ["O", "18f", 0.0316, 0.285, 0.2444]], "relaxed_in": "r²SCAN", "before_relaxation": {"source": "a calculated one from the Alexandria database", "space_group": "R-3", "cell": {"a": 5.159, "c": 17.573}, "sites": [["Sr", "3a", 0, 0, 0], ["Pu", "3b", 0, 0, 0.5], ["B", "6c", 0, 0, 0.2424], ["O", "18f", 0.0342, 0.2843, 0.2434]]}}, "values": {"formation_energy_eV_per_atom": -3.067, "energy_above_hull_meV_per_atom": 53, "cohesive_energy_eV_per_atom": 6.51, "band_gap_eV": 1.25, "gap_is_direct": false, "least_direct_gap_eV": 1.34, "density_g_per_cm3": 5.63, "volume_Å3_per_atom": 13.25, "magnetic_order": "ferromagnetic", "kind_of_order_is_decided_in_this_method": false, "net_moment_μB_per_formula_unit": 4.0, "formation_energy_with_spin_orbit_eV_per_atom": -3.084, "band_gap_with_spin_orbit_eV": 1.31, "dimensions_of_bonding": 3, "is_polar": false, "nearest_neighbours_Å": {"B–O": 1.38, "Pu–O": 2.25, "Sr–O": 2.54}, "neighbours": {"Sr": "6 O at 2.54 Å [SrO₆ octahedron, angles 86 to 94°]", "Pu": "6 O at 2.25 Å [PuO₆ octahedron, angles 86 to 94°]", "B": "3 O at 1.38 Å", "O": "1 B at 1.38 Å, 1 Pu at 2.25 Å and 1 Sr at 2.54 Å"}, "lowest_mixture_of_other_formulas": [{"formula": "SrB2O4", "space_group": "P2_1/c", "share_of_atoms": 0.7, "formation_energy_eV_per_atom": -2.923, "structure_is_by_analogy": true}, {"formula": "PuO2", "space_group": "Fm-3m", "share_of_atoms": 0.3, "formation_energy_eV_per_atom": -3.581, "structure_is_from": "the Materials Project"}], "energy_above_that_mixture_meV_per_atom": 53}, "notes_on_the_results": {"notes": ["Through its 6 O, Sr shares corners with 6 Pu and 6 B. Through its 6 O, Pu shares corners with 6 Sr and 6 B. Through its 3 O, B shares corners with 3 Sr and 3 Pu.", "The formation energy is relative to fcc Sr (ferromagnetic in r²SCAN, unlike the real metal; the moments lower that metal by about 8 meV per Sr atom), distorted δ-Pu (not its usual form, antiferromagnetic in r²SCAN, unlike the real metal), α-rhombohedral B and O₂ molecules.", "The SrB₂O₄ in the mixture lies 7 meV per atom below a measured form, which is in space group Pbcn (COD 2004652).", "The magnetic order is undecided, since the lowest states are too close to rank with confidence.", "The band gap is indirect, from a point near k = (0.65, −0.33, 0.02) to Γ. Both edges of the gap belong to the majority spin. The least direct gap within one spin lies at a point near k = (0.29, 0.37, 0.52). r²SCAN puts the filled 5f levels of plutonium too high and the empty ones too low, so the real gap may be much wider than r²SCAN's, as it was by 1.5 to 2 eV in our tests of three dioxides. Here k is in the reciprocal axes of the conventional cell."]}, "run_times": {"relaxation_and_ground_state": ["The learned potential PET-OMat, first guess at the structure, which DFT may not use (10 atoms): 7 s on 4 vCPUs (Intel Xeon).", "r²SCAN single point, 7 runs (spin-polarised): from 18 s (10 atoms, 81 k-points, light settings) to 42 s (10 atoms, 256 k-points, light settings) on 4 vCPUs (Intel Xeon), summing to 3.3 min.", "r²SCAN single point, 7 runs (spin-polarised): from 22 s (10 atoms, 320 k-points) to 3.2 min (40 atoms, 64 k-points, light settings) on 16 vCPUs, summing to 6.8 min.", "r²SCAN relaxation (10 atoms, 81 k-points, spin-polarised, 8 steps): 35 s on 16 vCPUs (Intel Xeon).", "r²SCAN single point with band energies, 2 runs (10 atoms, 8×8×8 k-mesh, spin-polarised): 21 s (bands at 91 k-points) and 46 s (bands at 42 k-points) on 16 vCPUs (Intel Xeon).", "r²SCAN single point with band energies (10 atoms, 4×4×4 k-mesh, bands at 14 k-points, spin-polarised): 32 s on 4 vCPUs (Intel Xeon).", "r²SCAN+SOC single point with band energies (10 atoms, 4×4×4 k-mesh, bands at 14 k-points): 32 s on 16 vCPUs (Intel Xeon).", "Together these used 2.7 vCPU-hours."]}}